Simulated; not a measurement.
{"formula": "V4O7", "space_group": "P-1", "property": "sound speeds, the Debye temperature, and rough estimates of the thermal conductivity", "method": {"name": "Christoffel's equation for sound, starting from the crystal as relaxed in MS2", "program": "VASP 6.6.1", "run_in": "MS2", "by_quantity": ["Debye temperature, longitudinal speed of sound, transverse speed of sound: MS2, from the elastic constants"], "in_general": "The elastic constants, from strained cells in the ground state's own method, give the speeds and the Debye temperature. Cahill's model gives the conductivity of a glass, and Slack's formula a rough one for the crystal, with no scattering calculated and the anharmonicity guessed from Poisson's ratio. In our test on 51 measured crystals, with r²SCAN's elastic constants, Slack's was typically off by a factor of 2.6, either way. The ground state's own program gives the stresses. Our own scripts fit the elastic constants to them, and apply the published formulas."}, "structure": {"cell": {"a": 5.54, "b": 6.82, "c": 6.98, "alpha": 63.45, "beta": 71.35, "gamma": 76.4}, "sites": [["V", "2i", 0.1889, 0.0991, 0.2581], ["V", "2i", 0.186, 0.1012, 0.7552], ["V", "2i", 0.2754, 0.6327, 0.5917], ["V", "2i", 0.2807, 0.6287, 0.0869], ["O", "2i", 0.0297, 0.169, 0.0161], ["O", "2i", 0.0842, 0.3999, 0.2536], ["O", "2i", 0.1659, 0.7755, 0.3004], ["O", "2i", 0.2032, 0.942, 0.5725], ["O", "2i", 0.3592, 0.3299, 0.5928], ["O", "2i", 0.4028, 0.5234, 0.8508], ["O", "2i", 0.4544, 0.8905, 0.8703]], "relaxed_in": "MS2", "starting_structure": "a measured one from the Crystallography Open Database"}, "values": {"longitudinal_sound_speed_of_a_polycrystal_in_km/s": 8.39, "shear_sound_speed_of_a_polycrystal_in_km/s": 4.33, "Debye_mean_of_the_sound_speeds_in_km/s": 4.83, "highest_sound_speed_in_any_direction_in_km/s": 9.12, "lowest_sound_speed_in_any_direction_in_km/s": 3.58, "acoustic_impedance_of_a_polycrystal_in_MRayl": 39.6, "Debye_temperature_from_the_elastic_constants_in_K": 666, "least_lattice_thermal_conductivity_at_300_K_by_Cahill's_model_in_W/(m_K)": 1.47, "lattice_thermal_conductivity_at_300_K_by_Slack's_formula_in_W/(m_K)": 6.7}, "notes_on_the_results": {"notes": ["Sound, from the elastic constants by VASP's MS2: in a polycrystal 8.39 km/s lengthwise and 4.33 in shear, from a bulk modulus of 214 GPa, a shear modulus of 88.6 GPa and a density of 4.72 g/cm³. Its acoustic impedance is 39.6 MRayl.", "The three waves' speeds in km/s are 8.46, 4.79 and 4.01 along a; 8.45, 4.37 and 4.20 along b; 8.56, 4.30 and 3.68 along c. Over all directions they range from 3.58 to 9.12.", "Debye temperature: 666 K, from a mean speed of 4.83 km/s, which is over the single crystal's directions and weights the slowest waves most.", "Cahill's model gives 1.47 W/(m K) at 300 K for the conductivity that its lattice would have as a glass, which is roughly the least that it could have.", "Slack's formula gives 6.7 W/(m K) at 300 K, for 22 atoms in the primitive cell and a Grüneisen parameter of 1.89, which is only guessed from Poisson's ratio, 0.32. No scattering of phonons was calculated."]}, "run_times": {"this_calculation": ["The learned potential PET-OMat, finite-difference Hessian to precondition DFT's relaxation, 13 runs (22 atoms): 15 to 17 s each on 4 vCPUs (AMD EPYC), summing to 3.5 min.", "VASP, MS2 relaxation in a fixed cell for the elastic constants, 13 runs (22 atoms, 576 k-points, spin-polarised): from 3.2 h (4 steps) to 5.9 h (5 steps) on 32 vCPUs, summing to 65 h.", "Together these used 2068 vCPU-hours."]}}